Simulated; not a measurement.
{"material": "perovskite LaScO₃, as a (110) film at +2% biaxial strain", "wanted": "its permittivity, soft modes and gap, as a capacitor's dielectric", "series": ["perovskite LaScO₃, as a (hkl) film at +2% biaxial strain: the film's plane changes", "perovskite LaMO₃, as a (110) film at +2% biaxial strain: M changes", "perovskite LaScO₃, as a (110) film under biaxial strain: the strain changes", "perovskite AScO₃, as a (110) film at +2% biaxial strain: A changes"], "method": "Plane-wave PAW DFT in VASP 6.6.1 (a patched build, r10), at 0 K and without spin, in a neutral periodic cell, La₄Sc₄O₁₂. It has a cutoff of 600 eV, mostly the GW potentials, a correction for Pulay stress, and 16 k-points, moved a quarter of a step off Γ. The learned potential PET-MAD searched for distortions from 34 shaken starts, in 2 orientations, and PBEsol relaxed its lowest minimum. Each functional relaxed the atoms and the lattice itself, and went on downhill wherever a vibration at Γ was unstable, alone or with a strain, whose stiffness was taken from the learned potential. So only distortions with this cell's period were tried. The film is a bulk cell with no surfaces, which can stretch and shear out of its plane. Its strain is counted from the stress-free cell's lattice in the same functional, made cubic at its own volume, and is positive in tension. Force constants are by central differences: along all 57 directions in PBEsol, and along the soft and polar ones (9 in r²SCAN+rVV10 and 9 in the LDA) in the others, with PBEsol's between the rest. Optical permittivities and Born charges are by perturbation theory, which VASP doesn't have for meta-GGAs. So each permittivity that is labelled r²SCAN+rVV10 has that functional's structure and forces, but PBEsol's optical part and Born charges on that structure. For fields of 1 MV/cm, the atoms are relaxed at fixed strain under the field's forces on their zero-field Born charges, with the symmetry that the field leaves. Gaps are on a finer mesh through Γ. A hybrid's is for the r²SCAN+rVV10 structure, as PBEsol's gap there plus the hybrid's change from it on a coarse mesh. The dielectric-dependent hybrid is PBE0 with its share of exact exchange set to 1 over PBEsol's mean optical permittivity there.", "definitions": "Permittivities are relative and at fixed strain, for one domain with classical ions at 0 K, and have no part from moving walls, hopping defects or carriers. a, b and c are the conventional axes of the ideal perovskite structure, as this cell deforms them. Where it shears them, values along a, b and c are along the three perpendicular directions that lie nearest to them. A mean is a third of the trace. A numerical range is for every force constant being 0.1 eV/Å² stiffer or softer, and a permittivity is given as over a value where a direction that carries a dipole is too flat to resolve. The permittivity between two fields is the change in electric displacement over the change in field, each applied to the relaxed cell. An axis's soft mode is the lowest transverse vibration that gives at least a tenth of the ions' permittivity along it, or else the one that gives most. Where several give about a tenth, a slight change in the forces can change which that is. Even with no strain, a film's plane can split equal vibrations, and so their share. A negative frequency is an imaginary one. A polar distortion is one that allows a polarisation which the ions on their ideal sites wouldn't, and may be only a dopant's off-centring. Shifts are from the nearest ideal sites, less the anions' mean shift. Their polarisation has no part from the electrons, and includes that of the atoms that move around a dopant or vacancy, which isn't ferroelectricity. Space groups hold within 0.012 Å, and coordinations are Hoppe's effective ones. A cell's framework is the bonds of the cations on Sc's sites, up to 1.3 times each one's mean length. The cell counts as its phase while it keeps most of the ideal framework's bonds, gains few others, and keeps roughly its shape, so it may be tilted, distorted, or rebuilt around a dopant.", "known_errors": ["Against measurements, where the first method is judged by marks that were set beforehand. In these checks alone, a cell with any polar distortion counts as having a 1/ε of 0, since none of the measured crystals is ferroelectric.", "1/ε of zirconates, hafnates, scandates and like perovskites at room temperature, in r²SCAN+rVV10, PBEsol and the LDA: 22 values are off by a mean 10%, 13% and 11%, or with signs −2.5%, −8% and −2.3% (mark 20%). That passes.", "1/ε between undoped oxides or their axes, in r²SCAN+rVV10, PBEsol and the LDA: 20 changes are off by 23%, 24% and 26% of their mean size (mark 50%); the sign is right in 20, 20 and 20 of 20 (mark 80%). That passes. Scored again afterwards, with each polar cell's own permittivity: 20 changes are off by 24%, 26% and 26% of their mean size; the sign is right in 20, 19 and 20 of 20.", "Anatase's soft mode under strain, with no measurement on strained rutile, in r²SCAN+rVV10, PBEsol and the LDA: 3 changes are off by 113%, 121% and 62% of their mean size (mark 50%); the sign is right in 3, 3 and 3 of 3 (mark 100%). That misses.", "The permittivity in a field has no check against measurements for such oxides.", "Undoped oxides' soft modes at room temperature, in r²SCAN+rVV10, PBEsol and the LDA: 11 values are off by a mean 17%, 27% and 15%, or with signs −14%, −27% and −9% (mark 15%). That misses.", "Lattice constants from rutile to RuO₂, IrO₂ and SnO₂, in r²SCAN+rVV10, PBEsol and the LDA: 6 changes are off by 10%, 17% and 16% of their mean size (mark 20%); the sign is right in 6, 6 and 6 of 6 (mark 100%). That passes.", "Undoped oxides' lattice constants at room temperature, in r²SCAN+rVV10, PBEsol and the LDA: 12 values are off by a mean 0.2%, 0.3% and 1.2%, or with signs −0.2%, −0.3% and −1.2% (mark 0.5%). That passes.", "Undoped oxides' optical permittivity, which for the first method is PBEsol's on its structure, in r²SCAN+rVV10, PBEsol and the LDA: 7 values are off by a mean 15%, 16% and 15%, or with signs 15%, 16% and 15% (mark 10%). That misses.", "Undoped oxides' gaps, mostly optical ones, in HSE06, the dielectric-dependent hybrid, r²SCAN+rVV10, PBEsol and the LDA: 18 values are off by a mean 8%, 6%, 29%, 42% and 40%, or with signs −2.6%, 3.0%, −29%, −42% and −40% (mark 10%); 11 changes are off by 38%, 20%, 38%, 48% and 43% of their mean size (mark 50%); the sign is right in 10, 11, 10, 9 and 10 of 11 (mark 80%). That passes.", "A ferroelectric cell's permittivity is that of one frozen domain. So a dopant or strain that makes it more polar can lower it here, and yet raise it at room temperature, by bringing the Curie point nearer. No such permittivity has a check against measurements.", "A finer k-mesh moved a soft mode's force constant by up to 0.1 eV/Å² in rutile, anatase and SrTiO₃, which is about 3% of a permittivity of 100, and 30% of one of 1,000. Equivalent axes can differ by as much. Four cases were repeated whole on finer meshes, which moved their gaps by under 1%.", "In the first 63 repeats in Quantum ESPRESSO, with other potentials, PBEsol's 1/ε differed by a median 3%. Soft crystals differed more: KTaO₃'s permittivity was about 330 here and 2,500 there, and BaO's 109 and 75.", "The learned potential slightly favours polar forms. Of the first 135 cells that were searched again from another seed, two ended lower, by 1 and 4 meV per formula unit. "], "static_permittivity_normal_to_the_film": {"r²SCAN+rVV10": 31.1, "PBEsol": 32.8, "LDA": 31.4}, "static_permittivity_along_a_b_c": {"r²SCAN+rVV10": [30.1, 30.1, 34.1], "PBEsol": [31.4, 31.4, 37.5], "LDA": [29.9, 29.9, 35.4]}, "mean_static_permittivity": {"r²SCAN+rVV10": 31.4, "PBEsol": 33.4, "LDA": 31.7}, "principal_static_permittivities": {"r²SCAN+rVV10": [29.1, 31.1, 34.1], "PBEsol": [30.0, 32.8, 37.5], "LDA": [28.3, 31.4, 35.4]}, "optical_permittivity_along_a_b_c": {"PBEsol on the r²SCAN+rVV10 structure": [5.12, 5.12, 4.97], "PBEsol": [5.12, 5.12, 4.95], "LDA": [5.13, 5.13, 4.98]}, "normal to the film": {"static_permittivity's_numerical_range": {"r²SCAN+rVV10": [30.5, 31.7], "PBEsol": [32.1, 33.5], "LDA": [30.8, 32.1]}, "permittivity_between_fields_of_±1_MV_per_cm": {"r²SCAN+rVV10": 30.9, "PBEsol": 32.8, "LDA": 31.5}, "polarisation_gained_in_each_field_uC_per_cm2": {"r²SCAN+rVV10": [2.65, 2.65], "PBEsol": [2.82, 2.82], "LDA": [2.7, 2.7]}, "energy_stored_in_each_field_J_per_cm3": {"r²SCAN+rVV10": [1.32, 1.32], "PBEsol": [1.4, 1.4], "LDA": [1.35, 1.35]}}, "soft_mode_along_a_b_c_per_cm": {"r²SCAN+rVV10": [156, 156, 137], "PBEsol": [152, 152, 130], "LDA": [156, 156, 136]}, "its_share_of_the_ions'_permittivity": {"r²SCAN+rVV10": [0.31, 0.31, 0.59], "PBEsol": [0.31, 0.31, 0.6], "LDA": [0.31, 0.31, 0.6]}, "the_cell's_lowest_and_highest_optical_vibration_per_cm": {"PBEsol": [90, 644]}, "gap_eV": {"r²SCAN+rVV10": 4.54, "PBEsol": 3.96, "LDA": 3.92, "HSE06": 5.93, "dielectric-dependent hybrid": 6.11}, "dielectric-dependent_hybrid's_share_of_exact_exchange": 0.197, "space_group": {"r²SCAN+rVV10": "Pnma", "PBEsol": "Pnma", "LDA": "Pnma"}, "a_b_c_A": {"r²SCAN+rVV10": [4.04, 4.04, 4.122], "PBEsol": [4.024, 4.024, 4.108], "LDA": [3.99, 3.99, 4.073]}, "angles_deg": {"r²SCAN+rVV10": [90.0, 90.0, 92.4], "PBEsol": [90.0, 90.0, 92.4], "LDA": [90.0, 90.0, 92.4]}, "volume_per_formula_unit_A3": {"r²SCAN+rVV10": 67.21, "PBEsol": 66.45, "LDA": 64.78}, "mean_polar_shift_of_Sc_along_a_b_c_A": {"r²SCAN+rVV10": [0.0, 0.0, 0.0], "PBEsol": [0.0, 0.0, 0.0], "LDA": [0.0, 0.0, 0.0]}, "mean_angle_at_the_anions_that_join_octahedra_deg": {"r²SCAN+rVV10": 148.4, "PBEsol": 147.7, "LDA": 148.1}, "as_a_film": {"normal_along_a_b_c": [0.71, 0.71, 0.0], "mean_stress_in_the_plane_GPa": {"r²SCAN+rVV10": 4.0, "PBEsol": 3.7, "LDA": 4.1}, "energy_over_the_stress-free_cell_meV_per_formula_unit": {"r²SCAN+rVV10": 28.7, "PBEsol": 26.3, "LDA": 29.8}}, "what_explains_them_in_r²SCAN+rVV10": {"by_element": {"La": {"mean_bond_A": 2.524, "shortest_bond_A": 2.381, "coordination": 6.5, "largest_shift_A": 0.28, "mean_PBEsol_born_charge_along_a_b_c_e": [4.3, 4.3, 3.95]}, "Sc": {"mean_bond_A": 2.112, "shortest_bond_A": 2.091, "coordination": 6.0, "largest_shift_A": 0.0, "mean_PBEsol_born_charge_along_a_b_c_e": [4.09, 4.09, 3.99]}, "O": {"largest_shift_A": 0.58, "mean_PBEsol_born_charge_along_a_b_c_e": [-2.8, -2.8, -2.65]}}, "framework's_bonds": {"ideal": 24, "lost": 0, "new": 0}, "valence_edge": {"over_the_mean_potential_at_the_oxygen_cores_eV": 121.5, "elements'_shares": {"O": 0.94}}, "conduction_edge": {"over_the_mean_potential_at_the_oxygen_cores_eV": 126.04, "elements'_shares": {"Sc": 0.58, "La": 0.38}}}, "changes": {"from": "perovskite LaScO₃, as a (110) film at 0% biaxial strain", "1000 over the static permittivity normal to the film": {"r²SCAN+rVV10": -1.2, "PBEsol": -0.7, "LDA": -1.2, "methods_agree_on_the_sign": "yes"}, "1000 over the mean static permittivity": {"r²SCAN+rVV10": -1.6, "PBEsol": -1.6, "LDA": -1.8, "methods_agree_on_the_sign": "yes"}, "the permittivity between fields of ±1 MV/cm normal to the film": {"r²SCAN+rVV10": 1.0, "PBEsol": 0.4, "LDA": 1.2, "methods_agree_on_the_sign": "too close to tell"}, "the gap, in eV": {"r²SCAN+rVV10": 0.07, "PBEsol": 0.06, "LDA": 0.06, "HSE06": 0.09, "dielectric-dependent hybrid": 0.08, "methods_agree_on_the_sign": "yes"}}, "r²SCAN+rVV10_structure": {"cell_A": [[3.955, 3.955, 0.0], [4.122, -4.122, 0.0], [0.0, 0.0, -8.245]], "fractional_positions": {"La": "0.0139 0.9534 0.5000; 0.9861 0.0466 0.0000; 0.4861 0.4534 0.5000; 0.5139 0.5466 0.0000", "Sc": "0.0000 0.5000 0.7500; 0.0000 0.5000 0.2500; 0.5000 0.0000 0.7500; 0.5000 0.0000 0.2500", "O": "0.9037 0.5325 0.5000; 0.0963 0.4675 0.0000; 0.2022 0.2035 0.6972; 0.5963 0.0325 0.5000; 0.2022 0.2035 0.3028; 0.4037 0.9675 0.0000; 0.2978 0.7035 0.6972; 0.2978 0.7035 0.3028; 0.7022 0.2965 0.8028; 0.7978 0.7965 0.8028; 0.7022 0.2965 0.1972; 0.7978 0.7965 0.1972"}}, "run_times": ["a search with the learned potential PET-MAD, 2 runs (20 atoms): 70 to 83 s each on 16 vCPUs (AMD EPYC).", "PBEsol relaxation in VASP, 4 runs (20 atoms): 252 to 726 s each on 16 vCPUs (AMD EPYC).", "PBEsol forces on displaced atoms in VASP, 4 runs (20 atoms): 768 to 1,156 s each on 16 vCPUs (AMD EPYC, Intel Xeon).", "r²SCAN+rVV10 relaxation in VASP, 2 runs (20 atoms): 643 to 667 s each on 16 vCPUs (AMD EPYC, Intel Xeon).", "PBEsol permittivity and Born charges by perturbation theory in VASP, 3 runs (20 atoms): 688 to 2,696 s each on 16 vCPUs (AMD EPYC).", "r²SCAN+rVV10 forces on displaced atoms in VASP, 4 runs (20 atoms): 882 to 1,127 s each on 16 vCPUs (AMD EPYC, Intel Xeon).", "r²SCAN+rVV10 relaxation under constant forces in VASP (20 atoms): 1,300 s on 16 vCPUs (AMD EPYC).", "r²SCAN+rVV10 levels on a fine mesh in VASP (20 atoms): 443 s on 16 vCPUs (AMD EPYC).", "PBEsol relaxation under constant forces in VASP (20 atoms): 198 s on 16 vCPUs (AMD EPYC).", "PBEsol levels on a fine mesh in VASP, 3 runs (20 atoms): 169 to 321 s each on 16 vCPUs (AMD EPYC).", "LDA relaxation in VASP, 2 runs (20 atoms): 294 to 301 s each on 16 vCPUs (AMD EPYC).", "LDA forces on displaced atoms in VASP, 2 runs (20 atoms): 513 to 618 s each on 16 vCPUs (AMD EPYC, Intel Xeon).", "LDA permittivity and Born charges by perturbation theory in VASP (20 atoms): 665 s on 16 vCPUs (AMD EPYC).", "LDA relaxation under constant forces in VASP (20 atoms): 195 s on 16 vCPUs (AMD EPYC).", "LDA levels on a fine mesh in VASP (20 atoms): 233 s on 16 vCPUs (AMD EPYC).", "HSE06 single point in VASP, 2 runs (20 atoms): 379 to 388 s each on 32 vCPUs (AMD EPYC, Intel Xeon).", "dielectric-dependent hybrid single point in VASP (20 atoms): 334 s on 32 vCPUs (AMD EPYC)."]}